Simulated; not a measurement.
{"formula": "Sc2AgGa2", "space_group": "P4/mbm", "property": "electric field gradients and quadrupole couplings", "method": {"name": "r²SCAN", "program": "dft", "known_error": "In our tests on 74 crystals, 83 quadrupole couplings of various elements lay typically 10% from the measured ones, and within 25% four times in five, though small ones can be far off."}, "notes": ["The gradients are for atoms at rest. Vzz is the tensor's principal value of largest size. A coupling is the size of eQVzz/h, for the isotope's tabulated quadrupole moment Q (Stone, IAEA, INDC(NDS)-0833, 2021)."], "caution": "Some of these results are doubtful; see the notes after them.", "values": {"sites": {"Sc": {"Vzz_1e21_V_per_m2": -2.82, "asymmetry": 0.23, "isotope": "45Sc", "quadrupole_coupling_size_MHz": 15.0, "highest_NQR_line_MHz": 3.2}, "Ag": {"Vzz_1e21_V_per_m2": 3.42, "asymmetry": 0.0}, "Ga": {"Vzz_1e21_V_per_m2": -6.78, "asymmetry": 0.28, "Vzz_axis": "along c", "isotope": "69Ga", "quadrupole_coupling_size_MHz": 28.0, "highest_NQR_line_MHz": 14.2}}}, "structure": {"cell": {"a": 6.753, "c": 4.134}, "sites": [["Sc", "4g", 0.1676, 0.6676, 0], ["Ag", "2b", 0, 0, 0.5], ["Ga", "4h", 0.3669, 0.8669, 0.5]], "relaxed_in": "r²SCAN", "starting_structure": "a calculated one from the Open Quantum Materials Database"}, "ground_state": {"method": "r²SCAN", "program": "dft", "energy_above_hull_meV_per_atom": 0, "magnetic_order": "none"}, "notes_on_the_results": {"notes": ["By Löwdin's projections, Ga's p orbital along the axis of Vzz holds 1.05 electrons, and the two across it 0.86 each on average. These counts move charge from anions to cations, so they compare only between sites with like neighbours, and to about 0.03 electron. In our tests an imbalance of under 0.2 electron followed the gradient poorly.", "At Sc and Ag, a coarser mesh of k-points may change the gradient by up to a quarter, or by 0.04 × 10²¹ V/m² where it is small."]}, "run_times": {"this_property": ["r²SCAN single point with electric field gradients (10 atoms, 2,106 k-points): 17 s on 16 vCPUs (AMD EPYC).", "r²SCAN single point with electric field gradients (10 atoms, 980 k-points): 26 s on 4 vCPUs (AMD EPYC).", "r²SCAN single point (10 atoms, 504 k-points): 25 s on 4 vCPUs (AMD EPYC).", "Together these used 7.9 vCPU-minutes."]}}